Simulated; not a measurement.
{"formula": "La3ScIn4", "space_group": "P4/mmm", "property": "relaxed structure and formation energy", "method": {"name": "r²SCAN", "program": "dft", "known_error": "On alloys and other crystals with few anions or none in our tests, it missed measured formation enthalpies by 0.05 eV per atom and volumes by 1.5% on average. Its competing phases and elements may have used any of our builds. Put on one zero, their energies agreed within 0.13 meV per atom in nine of ten, but about one magnetic run in fifty ended in another state."}, "notes": ["The hull is built from a list of measured and predicted phases of these elements, in the same method. Most of those were relaxed by a learned potential and then loosely by DFT, which in a few left the potential's cell as it was.", "In our tests the cohesive energies of 22 transition metals missed by 0.4 eV per atom on average, and a compound carries its elements' errors in proportion.", "The states at the Fermi level are averaged over about 0.1 eV.", "A label such as La1 counts that element's sites, in the structure's order.", "The formation energy is relative to double hcp La, hcp Sc (ferromagnetic in r²SCAN, unlike the real metal; the moments lower that metal by about 40 meV per Sc atom) and tetragonal In.", "Our list of phases has no other structure of this formula, so none was compared."], "values": {"formation_energy_eV_per_atom": -0.605, "energy_above_hull_meV_per_atom": 29, "cohesive_energy_eV_per_atom": 3.78, "band_gap_eV": 0.0, "states_at_fermi_level_per_eV_per_atom": 0.56, "unenhanced_sommerfeld_coefficient_mJ_per_K2_per_mol_of_atoms": 1.32, "density_g_per_cm3": 6.68, "volume_Å3_per_atom": 28.64, "magnetic_order": "none", "dimensions_of_bonding": 3, "is_polar": false, "nearest_neighbours_Å": {"Sc–In": 3.11, "La–In": 3.41}, "neighbours": {"La1": "8 In at 3.42 Å and 4 La at 3.77 Å", "La2": "8 In (4 at 3.41 and 4 at 3.45 Å), 1 Sc at 3.77 Å and 4 La at 3.77 Å", "Sc": "8 In at 3.11 Å, 2 La at 3.77 Å and 4 Sc at 3.77 Å", "In1": "8 La (4 at 3.41 and 4 at 3.42 Å)", "In2": "4 Sc at 3.11 Å, 1 In at 3.19 Å and 4 La at 3.45 Å"}, "lowest_mixture_of_other_formulas": [{"formula": "LaIn", "space_group": "I4/mmm", "share_of_atoms": 0.75, "formation_energy_eV_per_atom": -0.66, "structure_is_from": "our own calculations"}, {"formula": "ScIn", "space_group": "P4/mmm", "share_of_atoms": 0.25, "formation_energy_eV_per_atom": -0.556, "structure_is_from": "the Materials Project"}], "energy_above_that_mixture_meV_per_atom": 29}, "structure": {"cell": {"a": 3.774, "c": 16.081}, "sites": [["La", "1a", 0, 0, 0], ["La", "2g", 0, 0, 0.2654], ["Sc", "1b", 0, 0, 0.5], ["In", "2h", 0.5, 0.5, 0.1334], ["In", "2h", 0.5, 0.5, 0.4009]], "relaxed_in": "r²SCAN", "before_relaxation": {"source": "a calculated one from the Alexandria database", "space_group": "P4/mmm", "cell": {"a": 3.773, "c": 16.12}, "sites": [["La", "1a", 0, 0, 0], ["La", "2g", 0, 0, 0.2647], ["Sc", "1b", 0, 0, 0.5], ["In", "2h", 0.5, 0.5, 0.1327], ["In", "2h", 0.5, 0.5, 0.3991]]}}, "notes_on_the_results": {"notes": ["DFT reaches this structure both by itself and after a learned potential has taken the relaxation's first steps. No distortion of lower symmetry was looked for, except any that an order of spins or orbitals brings, so the crystal may be unstable against one.", "No lower state came from starting with parallel or opposed spins."]}, "run_times": {"relaxation_and_ground_state": ["The learned potential PET-MAD, first guess at the structure, which DFT may not use (8 atoms): 12 s on 4 vCPUs (Intel Xeon).", "r²SCAN single point, 5 runs: from 8 s (8 atoms, 256 k-points, light settings) to 2.5 min (16 atoms, 128 k-points, spin-polarised, light settings) on 4 vCPUs, summing to 3.3 min.", "r²SCAN relaxation (8 atoms, 256 k-points, spin-polarised, 11 steps): 57 s on 16 vCPUs (AMD EPYC).", "r²SCAN relaxation, 3 runs (8 atoms): from 8 s (64 k-points, 3 steps) to 1.9 min (256 k-points, spin-polarised, 11 steps) on 4 vCPUs, summing to 2.3 min.", "r²SCAN single point, 4 runs (8 atoms, 256 k-points, spin-polarised, light settings): 16 to 29 s each on 4 vCPUs (AMD EPYC), summing to 1.7 min.", "r²SCAN single point, 4 runs (16 atoms, 128 k-points, spin-polarised, light settings): 10 to 16 s each on 16 vCPUs (AMD EPYC), summing to 56 s.", "r²SCAN single point with band energies (8 atoms, 256 k-points, bands at 111 k-points): 20 s on 4 vCPUs (AMD EPYC 9R45).", "Together these used 61 vCPU-minutes."]}}